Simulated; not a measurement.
{"material": "amorphous Si₀.₆P₀.₄O₂.₂ on monolayer WS₂", "family": "amorphous insulators on monolayer channels", "design": {"channel": "WS2", "host": "Si", "guest": "P", "share": 0.4, "nitrogen": 0}, "what": "one cell of amorphous Si₀.₆P₀.₄O₂.₂", "formula": "O77P14Si21", "method": "Quenched from the melt with the learned potential PET-MAD, which also gave the vibrations, and relaxed with its cell in r²SCAN (our DFT code). The gap with vibrations is from one snapshot, so its difference from the gap at rest is noisy. A gap is at Γ. It passes over one filled level for every 20 anions, and up to as many empty ones that are spread over fewer than ten atoms. The optical permittivity is from r²SCAN in VASP.", "check_against_measurements": {"summary": "This method failed its check, against 20 barriers for holes by photoemission on MoS₂ and WS₂ of one or more layers. A change of insulator was 1.31 eV off (root mean square), where 0.5 was allowed and predicting no change gives 1.28. The values were 1.0 eV off, and the worst, one each of TiO₂ and ZnO, 2.5 eV. Three changes of channel on silica were 0.95 eV off, against 0.57. Six conduction edges by internal photoemission were from 0.4 eV too low to 1.4 eV too high. These figures are from before hydrogen was tethered to the anions in the melt. The channel's gap, which the barrier for electrons subtracts, is unchecked, as are the density, the permittivity and the bonds.", "properties": {}}, "caveats": ["By our own rule, a cell is partly crystallised if its cations' strongest Bragg peak is over half a perfect crystal's. Glassy ones have 0.15 to 0.4 of it, and some lie between.", "The hybrid's gaps of these glasses can miss those of real films by about 2 eV either way. Silica's is 9.9 eV against a measured 8.9 (Afanas'ev and Stesmans, 2000)."], "quench_ps": 13.8, "partly_crystallised": false, "density_g_cm3": 2.14, "optical_permittivity_zz": 2.082, "gap_ev": {"r2scan": 5.837, "hse06": 6.958, "dielectric_dependent_pbe0": 10.175, "dielectric_dependent_pbe0_with_vibrations": 9.64}, "cations": {"P": {"anions_around": 4.0, "median_bond_angstrom": 1.564}, "Si": {"anions_around": 4.19, "median_bond_angstrom": 1.636}}, "largest_force_left_ev_angstrom": 0.036, "structure_from_learned_potential": {"lattice_angstrom": [[12.056, 0.0, 0.0], [0.0, 12.056, 0.0], [0.0, 0.0, 12.056]], "sites_fractional": [["O", 0.6877, 0.1973, 0.7969], ["O", 0.7322, 0.8375, 0.0403], ["O", 0.7766, 0.0924, 0.2654], ["Si", 0.1238, 0.6904, 0.2591], ["P", 0.3136, 0.8772, 0.7244], ["O", 0.1353, 0.4516, 0.7305], ["O", 0.1335, 0.2504, 0.681], ["Si", 0.1745, 0.5651, 0.0617], ["Si", 0.3676, 0.3104, 0.2288], ["O", 0.1882, 0.2051, 0.4682], ["P", 0.1122, 0.9263, 0.6229], ["O", 0.6005, 0.7331, 0.2365], ["O", 0.9668, 0.6073, 0.8051], ["P", 0.4145, 0.5688, 0.552], ["Si", 0.2587, 0.1382, 0.371], ["P", 0.9115, 0.0538, 0.6037], ["O", 0.1484, 0.5983, 0.9371], ["O", 0.5545, 0.5217, 0.1612], ["Si", 0.7049, 0.7267, 0.7893], ["O", 0.3287, 0.1348, 0.7215], ["O", 0.5169, 0.2832, 0.728], ["O", 0.6567, 0.6745, 0.6773], ["Si", 0.3258, 0.57, 0.2416], ["Si", 0.1245, 0.941, 0.2603], ["O", 0.1696, 0.0395, 0.5951], ["O", 0.5355, 0.9271, 0.0179], ["O", 0.1087, 0.8421, 0.5378], ["P", 0.5848, 0.1718, 0.7198], ["O", 0.6803, 0.939, 0.3583], ["O", 0.2961, 0.5896, 0.1093], ["O", 0.0392, 0.2607, 0.0176], ["O", 0.8465, 0.1038, 0.7045], ["O", 0.471, 0.4749, 0.6263], ["O", 0.584, 0.0342, 0.2045], ["O", 0.359, 0.953, 0.8254], ["Si", 0.4853, 0.2017, 0.411], ["Si", 0.7171, 0.8342, 0.4423], ["O", 0.8434, 0.3169, 0.7091], ["O", 0.1969, 0.1507, 0.0513], ["O", 0.2656, 0.2307, 0.2739], ["O", 0.8686, 0.1992, 0.884], ["P", 0.2882, 0.6355, 0.7465], ["O", 0.3828, 0.0488, 0.1237], ["O", 0.8399, 0.0095, 0.5186], ["O", 0.3725, 0.1326, 0.9275], ["O", 0.1948, 0.3126, 0.8714], ["O", 0.1743, 0.8165, 0.2397], ["Si", 0.9343, 0.8127, 0.3166], ["O", 0.8808, 0.8056, 0.1933], ["O", 0.0277, 0.4335, 0.8985], ["O", 0.6779, 0.701, 0.447], ["O", 0.0138, 0.7054, 0.3333], ["O", 0.493, 0.8188, 0.3971], ["O", 0.3622, 0.9004, 0.6172], ["O", 0.3847, 0.1128, 0.4133], ["P", 0.8153, 0.2154, 0.7662], ["P", 0.8408, 0.1785, 0.179], ["O", 0.4884, 0.6715, 0.5602], ["P", 0.0992, 0.3566, 0.9669], ["O", 0.4629, 0.2811, 0.5196], ["O", 0.2152, 0.6076, 0.3111], ["Si", 0.3291, 0.1511, 0.0557], ["O", 0.4133, 0.6663, 0.2733], ["O", 0.0069, 0.926, 0.3231], ["O", 0.9934, 0.9687, 0.6673], ["O", 0.6169, 0.8097, 0.8489], ["O", 0.3422, 0.5546, 0.8183], ["O", 0.4386, 0.8585, 0.2023], ["O", 0.9864, 0.0632, 0.9836], ["O", 0.6054, 0.1334, 0.387], ["Si", 0.0867, 0.5542, 0.8249], ["Si", 0.8748, 0.6806, 0.8669], ["Si", 0.0669, 0.1176, 0.0832], ["Si", 0.6151, 0.6323, 0.1355], ["O", 0.1613, 0.6481, 0.7462], ["O", 0.1634, 0.4231, 0.0558], ["P", 0.4877, 0.7689, 0.2864], ["Si", 0.6123, 0.7252, 0.5624], ["O", 0.1046, 0.0015, 0.1436], ["P", 0.8632, 0.0835, 0.9544], ["O", 0.309, 0.6121, 0.6182], ["P", 0.3883, 0.0816, 0.8124], ["O", 0.9669, 0.1512, 0.1829], ["O", 0.8315, 0.7796, 0.7818], ["O", 0.7514, 0.6375, 0.1244], ["P", 0.1966, 0.3429, 0.7435], ["O", 0.3784, 0.2676, 0.1001], ["O", 0.3119, 0.3493, 0.6901], ["Si", 0.6115, 0.8187, 0.9837], ["O", 0.4763, 0.2772, 0.3014], ["O", 0.3835, 0.5236, 0.4444], ["O", 0.5614, 0.7046, 0.0309], ["O", 0.6116, 0.1319, 0.6096], ["O", 0.3405, 0.4375, 0.2468], ["O", 0.6534, 0.8572, 0.5616], ["O", 0.088, 0.6282, 0.1424], ["Si", 0.4852, 0.9641, 0.1355], ["O", 0.8014, 0.1231, 0.0644], ["O", 0.9102, 0.7186, 0.991], ["O", 0.9905, 0.1495, 0.5627], ["Si", 0.8202, 0.747, 0.0894], ["Si", 0.4394, 0.3443, 0.6348], ["P", 0.6603, 0.0508, 0.3057], ["O", 0.845, 0.8186, 0.4136], ["O", 0.8038, 0.9979, 0.8956], ["O", 0.334, 0.7589, 0.774], ["O", 0.2015, 0.0236, 0.336], ["O", 0.5192, 0.0863, 0.7967], ["O", 0.1806, 0.8941, 0.7331], ["O", 0.7488, 0.6254, 0.871], ["O", 0.8046, 0.291, 0.1988], ["Si", 0.1245, 0.1641, 0.5757]]}, "structure_after_r2scan": {"lattice_angstrom": [[11.689, -0.334, 0.484], [-0.334, 11.921, -0.732], [0.484, -0.732, 12.634]], "sites_fractional": [["O", 0.7065, 0.2144, 0.7879], ["O", 0.7256, 0.7935, 0.0328], ["O", 0.7874, 0.1157, 0.2632], ["Si", 0.0949, 0.6936, 0.2534], ["P", 0.3322, 0.8774, 0.7392], ["O", 0.1469, 0.4304, 0.7389], ["O", 0.1474, 0.2246, 0.6839], ["Si", 0.1586, 0.5644, 0.0612], ["Si", 0.3415, 0.3338, 0.2429], ["O", 0.1882, 0.1855, 0.4743], ["P", 0.135, 0.9089, 0.6397], ["O", 0.5703, 0.7528, 0.208], ["O", 0.9641, 0.5592, 0.7962], ["P", 0.4531, 0.5821, 0.576], ["Si", 0.247, 0.1406, 0.3559], ["P", 0.9249, 0.0039, 0.62], ["O", 0.1363, 0.5904, 0.9435], ["O", 0.459, 0.5577, 0.1745], ["Si", 0.7319, 0.7347, 0.7847], ["O", 0.3242, 0.1373, 0.7609], ["O", 0.54, 0.2951, 0.7167], ["O", 0.7298, 0.7497, 0.6618], ["Si", 0.3176, 0.5879, 0.228], ["Si", 0.1029, 0.941, 0.2302], ["O", 0.192, 0.017, 0.5919], ["O", 0.5382, 0.9106, 0.0351], ["O", 0.1312, 0.8056, 0.5682], ["P", 0.6101, 0.1853, 0.7052], ["O", 0.6592, 0.01, 0.3909], ["O", 0.2793, 0.606, 0.1065], ["O", 0.0492, 0.2414, 0.0044], ["O", 0.8405, 0.0663, 0.7094], ["O", 0.495, 0.482, 0.6348], ["O", 0.5968, 0.0425, 0.2072], ["O", 0.381, 0.9628, 0.8351], ["Si", 0.4744, 0.2361, 0.3944], ["Si", 0.6585, 0.8609, 0.4244], ["O", 0.9099, 0.2772, 0.7204], ["O", 0.2117, 0.143, 0.0402], ["O", 0.2416, 0.2407, 0.2816], ["O", 0.8723, 0.1767, 0.8856], ["P", 0.2965, 0.635, 0.7599], ["O", 0.3963, 0.0648, 0.1222], ["O", 0.8722, 0.921, 0.5445], ["O", 0.4172, 0.1479, 0.9398], ["O", 0.2056, 0.3056, 0.8671], ["O", 0.1505, 0.8154, 0.2168], ["Si", 0.8936, 0.8135, 0.2865], ["O", 0.8647, 0.7538, 0.1691], ["O", 0.025, 0.4091, 0.9026], ["O", 0.664, 0.721, 0.4506], ["O", 0.9776, 0.7252, 0.3275], ["O", 0.5209, 0.8501, 0.384], ["O", 0.3905, 0.885, 0.6351], ["O", 0.3831, 0.1285, 0.3749], ["P", 0.84, 0.1916, 0.7703], ["P", 0.8571, 0.1963, 0.1809], ["O", 0.5278, 0.6851, 0.6216], ["P", 0.1016, 0.344, 0.9603], ["O", 0.4662, 0.2832, 0.5201], ["O", 0.1904, 0.6262, 0.2982], ["Si", 0.3454, 0.1597, 0.0592], ["O", 0.3746, 0.7126, 0.2984], ["O", 0.9713, 0.9312, 0.2803], ["O", 0.0145, 0.9562, 0.6922], ["O", 0.625, 0.7965, 0.8539], ["O", 0.3518, 0.5635, 0.8239], ["O", 0.4227, 0.896, 0.2272], ["O", 0.9806, 0.0456, 0.9794], ["O", 0.6062, 0.1982, 0.3564], ["Si", 0.0872, 0.5324, 0.8313], ["Si", 0.8648, 0.6339, 0.8563], ["Si", 0.0735, 0.1077, 0.0684], ["Si", 0.5571, 0.6337, 0.122], ["O", 0.1657, 0.6342, 0.7632], ["O", 0.1613, 0.4215, 0.0472], ["P", 0.47, 0.7994, 0.2825], ["Si", 0.64, 0.7614, 0.5752], ["O", 0.104, 0.9923, 0.1184], ["P", 0.8571, 0.0756, 0.9612], ["O", 0.3308, 0.6103, 0.6353], ["P", 0.4062, 0.0936, 0.8239], ["O", 0.9823, 0.1583, 0.1736], ["O", 0.8629, 0.7637, 0.8233], ["O", 0.6897, 0.599, 0.111], ["P", 0.2089, 0.3247, 0.7464], ["O", 0.3781, 0.2822, 0.1193], ["O", 0.3301, 0.3398, 0.6953], ["Si", 0.6039, 0.7979, 0.982], ["O", 0.4475, 0.3268, 0.3178], ["O", 0.4461, 0.5529, 0.4623], ["O", 0.528, 0.6864, 0.0144], ["O", 0.6515, 0.1445, 0.5978], ["O", 0.2948, 0.4559, 0.2557], ["O", 0.6322, 0.894, 0.5555], ["O", 0.0577, 0.6132, 0.1445], ["Si", 0.4885, 0.9779, 0.144], ["O", 0.8079, 0.1426, 0.0703], ["O", 0.8723, 0.6314, 0.9824], ["O", 0.9977, 0.1024, 0.5707], ["Si", 0.79, 0.6933, 0.0778], ["Si", 0.4603, 0.3501, 0.6372], ["P", 0.6615, 0.0873, 0.3079], ["O", 0.7741, 0.8506, 0.3445], ["O", 0.7777, 0.9871, 0.9193], ["O", 0.3356, 0.7661, 0.7917], ["O", 0.1826, 0.0258, 0.31], ["O", 0.5332, 0.0985, 0.771], ["O", 0.199, 0.9053, 0.7467], ["O", 0.7358, 0.6024, 0.8133], ["O", 0.8344, 0.3139, 0.21], ["Si", 0.1342, 0.1343, 0.5775]]}, "run_times": ["r²SCAN and HSE06 on the channel in our DFT code, 2 runs (3 to 12 atoms): 22 to 28 s each on 16 vCPUs (AMD EPYC, Intel Xeon).", "melt, quench and vibrations of the glass with PET-MAD, 6 runs (112 atoms): 1,747 to 2,928 s each on 4 vCPUs (AMD EPYC).", "r²SCAN relaxation of the glass in our DFT code, 6 runs (112 atoms): 203 to 771 s each on 16 vCPUs (AMD EPYC, Intel Xeon).", "levels of the glass in our DFT code, once with HSE06 and twice with dielectric-dependent PBE0, 6 runs (112 atoms): 220 to 717 s each on 16 vCPUs (AMD EPYC, Intel Xeon).", "melt and quench of the film with PET-MAD, 16 runs (140 atoms): 918 to 2,385 s each on 4 vCPUs (AMD EPYC, Intel Xeon).", "relaxation of the sheet on the film with PET-MAD and D3, 16 runs (176 atoms): 372 to 1,249 s each on 4 vCPUs (AMD EPYC, Intel Xeon).", "r²SCAN+rVV10 relaxation of the stack in our DFT code, 16 runs (176 atoms): 63 to 156 s each on 16 vCPUs (AMD EPYC)."]}